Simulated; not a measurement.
{"formula": "Ca2HfRuO6", "space_group": "P2_1/c", "property": "plasma frequency and Fermi velocity", "method": {"name": "r²SCAN", "program": "The DFT code and BoltzTraP2 26.3.1", "known_error": "In our tests on 28 metals, its plasma frequencies missed the measured ones by 13% in the median and were mostly too high, most of all in the magnets Fe and FeSn, at 1.7 and 2.6 times the measured."}, "notes": ["BoltzTraP2 interpolated the bands from 649 irreducible k-points. The sums over the Fermi surface are at 300 K, without spin–orbit coupling. The plasma frequency is Drude's, unscreened. All electrons are taken to have one mean free path λ, which isn't calculated. Correlations that make electrons heavier are left out.", "These are the figures of the magnetic order that is given, and can change much with that order.", "The remaining notes are on the crystal's structure and ground state.", "Without a U, r²SCAN can turn an insulating oxide or halide with moments into a metal.", "The magnetic orders were compared without spin–orbit coupling, which is strong on Ru, and can change which is lowest.", "r²SCAN can give a metal moments that are too large, or that the real one lacks, and can choose the wrong order."], "caution": "Some of these results are doubtful; see the notes after them.", "values": {"plasma_frequency_eV": 0.42, "rms_fermi_velocity_1e5_m_per_s": 1.1, "resistivity_times_mean_free_path_1e-16_ohm_m2": 352, "lowest_plasma_frequency_eV": 0.39, "highest_plasma_frequency_eV": 0.46, "resistivity_times_mean_free_path_along_best_axis_1e-16_ohm_m2": 290, "resistivity_times_mean_free_path_along_worst_axis_1e-16_ohm_m2": 469, "spin_polarisation_of_current_percent": -100}, "structure": {"cell": {"a": 5.472, "b": 5.635, "c": 9.457, "beta": 124.37}, "sites": [["Ca", "4e", 0.2677, 0.0548, 0.7526], ["Hf", "2a", 0, 0, 0], ["Ru", "2d", 0.5, 0, 0.5], ["O", "4e", 0.1596, 0.028, 0.2561], ["O", "4e", 0.2546, 0.6994, 0.0482], ["O", "4e", 0.3518, 0.2058, 0.0501]], "relaxed_in": "r²SCAN", "starting_structure": "a calculated one from the Alexandria database"}, "ground_state": {"method": "r²SCAN", "program": "dft", "energy_above_hull_meV_per_atom": 25, "magnetic_order": "ferromagnetic"}, "notes_on_the_results": {"notes": ["The plasma frequency is 0.46 eV along b, 0.42 at 4° from c and 0.39 at 4° from the normal to the bc plane, with a root mean square of 0.42.", "The resistivity times λ is 290 × 10⁻¹⁶ Ω m² along b, 339 at 17° from the normal to the ab plane and 469 at 17° from a, with a harmonic mean of 352.", "The mean plasma frequency is 0.00 eV for the majority spin and 0.42 eV for the minority spin, which add in squares. In these sums the two spins have 0.00 and 0.07 states per eV and atom. With one relaxation time, the current's spin polarisation is 100%, in favour of the minority spin.", "In this method it has few carriers, whose number rests on a slight overlap of the bands, so these figures are only rough.", "The remaining notes are on the crystal's structure and ground state.", "The gap depends on the magnetic order: on the k-points of the final runs in r²SCAN, an order with opposed spins at +8.0 meV per Ru has a gap of about 0.3 eV, where the given order has none."]}, "run_times": {"this_property": ["r²SCAN single point with band energies, 6 runs (20 atoms, 448 k-points, spin-polarised): from 58 s (bands at 248 k-points) to 2.4 min (bands at 320 k-points) on 16 vCPUs (AMD EPYC), summing to 8.1 min.", "BoltzTraP2, band interpolation and Boltzmann transport, 3 runs (20 atoms, 6 bands): from 3 s (90 irreducible k-points) to 5 s (649 irreducible k-points) on 4 vCPUs (AMD EPYC), summing to 11 s.", "Together these used 2.2 vCPU-hours."]}}